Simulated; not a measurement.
{"formula": "C12H17N3O2S", "space_group": "Pc", "property": "refractive index and optical absorption", "method": {"name": "r²SCAN+rVV10 by independent particles, moved to HSE06's gap, without excitons, local fields, phonons or spin–orbit coupling", "program": "dft", "known_error": "In our tests on three crystals of molecules or rare-gas atoms the refractive index was 6 to 9% too high, partly because their relaxed cells are denser than the measured ones."}, "notes": ["The onsets rest on HSE06's gap, which is too narrow in such crystals, and leave out excitons, which lower a real edge and so take back much of that error, or reverse it. In our two tests, that gap lay 0.3 and 0.4 eV above the measured edge of absorption.", "Coordinates of k are in the reciprocal axes of the conventional cell.", "The remaining notes are on the crystal's structure and ground state.", "In a crystal of molecules, the gap in r²SCAN+rVV10 was typically 35 to 45% narrower than by G₀W₀ in our tests."], "values": {"refractive_index_at_long_wavelengths": 1.74, "electronic_permittivity": 3.03, "refractive_index_at_589_nm": 1.78, "refractive_index_at_589_nm_by_polarisation": {"at 28° from c": 1.74, "at 41° from a": 1.8, "along b": 1.81}, "birefringence_at_long_wavelengths": 0.071, "birefringence_at_589_nm": 0.075, "abbe_number": 22, "onset_of_direct_absorption_at_1_per_μm_eV": 4.5, "onset_above_band_gap_eV": 0.04, "onset_of_direct_absorption_at_10_per_μm_eV": 4.58, "direct_absorption_at_589_nm_per_μm": 0, "efficiency_of_an_ideal_solar_cell_0.5_μm_thick_by_direct_absorption_percent": 0.0}, "structure": {"cell": {"a": 8.549, "b": 7.968, "c": 9.889, "beta": 103.14}, "sites": [["C", "2a", 0, -0.0022, 0], ["C", "2a", 0.0438, 0.3131, 0.4863], ["C", "2a", 0.0483, 0.1631, 0.9849], ["C", "2a", 0.0884, 0.1365, 0.4651], ["C", "2a", 0.1268, 0.3977, 0.6169], ["C", "2a", 0.1848, 0.192, 0.9352], ["C", "2a", 0.2221, 0.1033, 0.409], ["C", "2a", 0.2716, 0.0609, 0.8949], ["C", "2a", 0.4152, 0.2147, 0.2941], ["C", "2a", 0.5853, 0.1827, 0.6768], ["C", "2a", 0.6244, 0.3395, 0.6046], ["C", "2a", 0.7509, 0.3891, 0.1822], ["H", "2a", 0.0949, 0.5299, 0.618], ["H", "2a", 0.0936, 0.3348, 0.7045], ["H", "2a", 0.2571, 0.385, 0.632], ["H", "2a", 0.2255, 0.32, 0.9278], ["H", "2a", 0.3765, 0.0865, 0.8549], ["H", "2a", 0.3645, 0.1471, 0.1981], ["H", "2a", 0.4531, 0.3393, 0.2699], ["H", "2a", 0.5188, 0.1461, 0.3543], ["H", "2a", 0.5153, 0.4064, 0.5541], ["H", "2a", 0.5197, 0.093, 0.6015], ["H", "2a", 0.5119, 0.2145, 0.75], ["H", "2a", 0.6891, 0.308, 0.5245], ["H", "2a", 0.6948, 0.1211, 0.7338], ["H", "2a", 0.783, 0.4031, 0.7981], ["H", "2a", 0.8034, 0.0635, 0.0504], ["H", "2a", 0.8847, 0.1864, 0.2702], ["H", "2a", 0.9778, 0.2657, 0.0113], ["O", "2a", 0.296, 0.241, 0.3724], ["O", "2a", 0.8685, 0.0397, 0.5487], ["N", "2a", 0.7236, 0.4506, 0.7053], ["N", "2a", 0.86, 0.3094, 0.2828], ["N", "2a", 0.9367, 0.3945, 0.3988], ["S", "2a", 0.6564, 0.2828, 0.0384]], "relaxed_in": "r²SCAN+rVV10", "starting_structure": "a measured one from the Crystallography Open Database"}, "ground_state": {"method": "r²SCAN+rVV10", "program": "dft", "energy_above_hull_meV_per_atom": 205, "magnetic_order": "none"}, "notes_on_the_results": {"notes": ["Every transition is moved up by 0.85 eV, which makes the least direct gap 4.46 eV, as in HSE06. That is also its band gap.", "The transition across r²SCAN+rVV10's least direct gap, at the zone-boundary point k = (0.5, 0.5, 0), is weak: its Kane energy 2|p|²/m is 0.04 eV, as a mean over polarisations. The first transition at that point whose mean Kane energy is 1 eV or more lies 0.31 eV higher.", "The polarisations' onsets lie close together: their spread, from where one reaches 1 per μm to where all do, is 0.05 eV.", "Up to 11 eV, the mean ε₂, smoothed by 0.1 eV, has 5 peaks, of which the lowest in energy and the most prominent are 4.0 at 4.8 eV, 3.3 at 5.3 eV, 3.5 at 5.8 eV and 2.4 at 6.3 eV.", "The remaining notes are on the crystal's structure and ground state.", "Its volume ends 6% smaller than in the measured structure from which it began. The calculation leaves out thermal and zero-point expansion."]}, "run_times": {"this_property": ["HSE06 single point with band energies (70 atoms, 12 k-points, bands at 7 k-points): 53 s on 32 vCPUs (Intel Xeon).", "r²SCAN+rVV10 single point with independent-particle optics (70 atoms, 30 k-points, 261 bands, k·p interpolation between the k-points): 1.7 min on 16 vCPUs (Intel Xeon).", "r²SCAN+rVV10 single point with independent-particle optics (70 atoms, 30 k-points, 1 k-point for the optics, 104 empty bands): 34 s on 16 vCPUs (AMD EPYC).", "Together these used 65 vCPU-minutes."]}}